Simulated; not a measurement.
{"formula": "FrK3S2", "space_group": "Pmc2_1", "property": "electric field gradients and quadrupole couplings", "method": {"name": "r²SCAN+rVV10", "program": "dft", "known_error": "In our tests on 74 crystals, 83 quadrupole couplings of various elements lay typically 10% from the measured ones, and within 25% four times in five, though small ones can be far off."}, "notes": ["The gradients are for atoms at rest. Vzz is the tensor's principal value of largest size. A coupling is the size of eQVzz/h, for the isotope's tabulated quadrupole moment Q (Stone, IAEA, INDC(NDS)-0833, 2021). A site's number counts its element's sites in the structure's order.", "We haven't compared a gradient at Fr with measurement, so the known error doesn't cover it.", "The values leave out spin–orbit coupling.", "The remaining notes are on the crystal's structure and ground state.", "Nearly all the compounds of Fr from which the hull is built are copies of like elements' compounds, so a missing competing phase is likelier than usual.", "The gap in r²SCAN+rVV10 is typically 20 to 30% too narrow, by our tests."], "caution": "Some of these results are doubtful; see the notes after them.", "values": {"sites": {"Fr": {"Vzz_1e21_V_per_m2": 14.6, "asymmetry": 0.01}, "K1": {"Vzz_1e21_V_per_m2": 0.82, "asymmetry": 0.95, "Vzz_axis": "along c (towards a neighbouring S)", "isotope": "39K", "quadrupole_coupling_size_MHz": 1.2, "highest_NQR_line_MHz": 0.682}, "K2": {"Vzz_1e21_V_per_m2": -0.81, "asymmetry": 0.98, "isotope": "39K", "quadrupole_coupling_size_MHz": 1.18, "highest_NQR_line_MHz": 0.68}, "K3": {"Vzz_1e21_V_per_m2": 0.78, "asymmetry": 0.06, "Vzz_axis": "along b", "isotope": "39K", "quadrupole_coupling_size_MHz": 1.13, "highest_NQR_line_MHz": 0.566}, "S1": {"Vzz_1e21_V_per_m2": 1.3, "asymmetry": 0.63, "isotope": "33S", "quadrupole_coupling_size_MHz": 2.18, "highest_NQR_line_MHz": 1.16}, "S2": {"Vzz_1e21_V_per_m2": -1.69, "asymmetry": 0.72, "isotope": "33S", "quadrupole_coupling_size_MHz": 2.83, "highest_NQR_line_MHz": 1.53}}}, "structure": {"cell": {"a": 5.043, "b": 9.419, "c": 8.272}, "sites": [["Fr", "2a", 0, 0.0702, 0], ["K", "2a", 0, 0.3293, 0.3762], ["K", "2b", 0.5, 0.1776, 0.6724], ["K", "2b", 0.5, 0.4322, 0.0489], ["S", "2a", 0, 0.366, 0.7526], ["S", "2b", 0.5, 0.1547, 0.2879]], "relaxed_in": "r²SCAN+rVV10", "starting_structure": "a guess, made by putting other elements into another crystal's structure, with its cell estimated from like compounds, by learned potentials and a fit to DFT's volumes"}, "ground_state": {"method": "r²SCAN+rVV10", "program": "dft", "energy_above_hull_meV_per_atom": 20, "magnetic_order": "none"}, "notes_on_the_results": {"notes": ["Where the asymmetry is near 1, Vzz's sign and axis say little."]}, "run_times": {"this_property": ["r²SCAN+rVV10 single point with electric field gradients (12 atoms, 108 k-points): 54 s on 4 vCPUs (Intel Xeon)."]}}